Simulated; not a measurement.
{"formula": "LiF", "space_group": "Fm-3m", "property": "the optical frequencies, with the atoms that move in each", "method": {"name": "lattice dynamics at Γ, starting from the crystal as relaxed in PBEsol", "program": "our DFT code", "run_in": "PBEsol", "as_run": ["Our DFT code calculated the vibrations at Γ by perturbation theory in PBEsol, for the relaxed crystal."], "in_general": "The harmonic frequencies at the zone centre of the primitive cell are calculated in the ground state's own method and magnetic order, for a metal or an insulator. They leave out the longitudinal shift, anharmonicity and the rest of the zone, so they can't show that a crystal is stable. Against 15 or more crystals' measurements, r²SCAN's and HSE06's highest frequency was typically 2 or 3% off, more if soft. Our DFT code gives the force constants, or VASP the forces on displaced atoms, from which our own scripts take them. The scripts impose the crystal's symmetry and the acoustic sum rule, and find the modes."}, "notes": ["Our DFT code calculated the vibrations at Γ by perturbation theory in PBEsol, for the relaxed crystal."], "values": {"lowest_optical_vibration_at_Γ_in_cm⁻¹": 300, "highest_vibration_at_Γ_without_the_longitudinal_shift_in_cm⁻¹": 300}, "structure": {"cell": {"a": 4.007}, "sites": [["Li", "4a", 0, 0, 0], ["F", "4b", 0.5, 0.5, 0.5]], "relaxed_in": "PBEsol", "starting_structure": "a measured one from the Crystallography Open Database"}, "notes_on_the_results": {"notes": ["Optical vibrations at Γ in cm⁻¹: 300 (×3). Its kinetic energy is 73% Li and 27% F. In a polar crystal these are the transverse frequencies.", "Each element's frequency in cm⁻¹, if one of its atoms moved in every primitive cell, all in step, with the other atoms held, as a root mean square over sites and directions: Li 257 and F 155. That leaves out the forces between an atom and its own copies, the nearest 2.8 Å away, so an atom that moved alone could be far faster. The root mean square of all the frequencies at Γ, with the three acoustic ones as zero, is 212 cm⁻¹."]}, "run_times": {"this_calculation": ["Our DFT code, PBEsol DFPT Γ-point phonons with their ground state (2 atoms, 8×8×8 k-mesh): 1 s on 4 vCPUs (Intel Xeon)."]}}